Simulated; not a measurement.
{"formula": "In2TeO6", "space_group": "P321", "property": "spin–orbit splittings at the band edges", "method": {"name": "r²SCAN with spin–orbit coupling", "program": "dft", "known_error": "In our tests on 11 semiconductors with no atom heavier than tellurium, r²SCAN's split-off energies were typically 5% under the measured ones (in Carrier and Wei, arXiv:cond-mat/0403409), while its gaps are usually too narrow, and its spin splittings have had only one test against measurement (Sakano et al., arXiv:1205.3005)."}, "notes": ["The bands, and so the gap, were made self-consistent with spin–orbit coupling, with no atom moved.", "Coordinates of k are in the reciprocal axes of the conventional cell.", "The remaining notes are on the crystal's structure and ground state.", "The gap of an oxide of Zn, Cd, In or tetravalent Sn in r²SCAN is often half the real one."], "values": {"r²SCAN_gap_without_the_coupling_eV": 2.05, "r²SCAN_gap_with_the_coupling_eV": 2.05, "valence_top_at": "near k = (0, 0, 0.27)", "conduction_bottom_at": "Γ", "valence_spin_splitting_meV": 7, "conduction_spin_splitting_meV": 0, "conduction_spin_splitting_coefficient_α_eV_Å": "under 0.05"}, "structure": {"cell": {"a": 8.924, "c": 4.844}, "sites": [["In", "3e", 0.3698, 0, 0], ["In", "3f", 0.7064, 0, 0.5], ["Te", "1a", 0, 0, 0], ["Te", "2d", "1/3", "2/3", 0.4912], ["O", "6g", 0.0864, 0.2058, 0.2195], ["O", "6g", 0.1285, 0.5887, 0.2675], ["O", "6g", 0.2207, 0.46, 0.7148]], "relaxed_in": "r²SCAN", "starting_structure": "a calculated one from the Materials Project"}, "ground_state": {"method": "r²SCAN", "program": "dft", "energy_above_hull_meV_per_atom": 0, "magnetic_order": "none"}, "notes_on_the_results": {"notes": ["Without the coupling, neither edge is a threefold level that lies clear of the other bands, so no split-off energy is given.", "Spins at the valence edge: the band's two branches lie 6.7 meV apart. The edge is a valley away from the k-points at which time reversal makes them meet, so it has no linear coefficient.", "Spins at the conduction edge: the band's two branches lie within 1 meV of each other. Near Γ they have no splitting that is linear in k, or one with a coefficient under 0.05 eV Å.", "The remaining notes are on the crystal's structure and ground state.", "An estimate puts this formula's other structure higher. It rests on a stored DFT result in the DFT code's r²SCAN+rVV10, shifted by a fit to the scale of the DFT code's r²SCAN. Only the shift depends on a structure that a learned potential relaxed."]}, "run_times": {"this_property": ["r²SCAN+SOC single point with band energies (27 atoms, 36 k-points, with a search for the band edges over many further k-points): 8.2 min on 16 vCPUs (AMD EPYC)."]}}